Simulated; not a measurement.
{"formula": "YPdIn4", "space_group": "Cmcm", "property": "plasma frequency and Fermi velocity", "method": {"name": "r²SCAN", "program": "The DFT code and BoltzTraP2 26.3.1", "known_error": "In our tests on 28 metals, its plasma frequencies missed the measured ones by 13% in the median and were mostly too high, most of all in the magnets Fe and FeSn, at 1.7 and 2.6 times the measured."}, "notes": ["BoltzTraP2 interpolated the bands from 2352 irreducible k-points. The sums over the Fermi surface are at 300 K, without spin–orbit coupling. The plasma frequency is Drude's, unscreened. All electrons are taken to have one mean free path λ, which isn't calculated. Correlations that make electrons heavier are left out."], "values": {"plasma_frequency_eV": 4.07, "rms_fermi_velocity_1e5_m_per_s": 7.54, "resistivity_times_mean_free_path_1e-16_ohm_m2": 23.8, "lowest_plasma_frequency_eV": 3.14, "highest_plasma_frequency_eV": 5.06, "resistivity_times_mean_free_path_along_best_axis_1e-16_ohm_m2": 16.0, "resistivity_times_mean_free_path_along_worst_axis_1e-16_ohm_m2": 38.4}, "structure": {"cell": {"a": 4.448, "b": 16.516, "c": 7.5}, "sites": [["Y", "4c", 0, 0.3746, 0.25], ["Pd", "4c", 0, 0.727, 0.25], ["In", "4a", 0, 0, 0], ["In", "4c", 0, 0.5644, 0.25], ["In", "8f", 0, 0.1819, 0.0487]], "relaxed_in": "r²SCAN", "starting_structure": "a calculated one from the Alexandria database"}, "ground_state": {"method": "r²SCAN", "program": "dft", "energy_above_hull_meV_per_atom": 35, "magnetic_order": "none"}, "notes_on_the_results": {"notes": ["The plasma frequency is 5.06 eV along a, 3.78 along c and 3.14 along b, with a root mean square of 4.07. On their own k-mesh, these sums have 0.26 states per eV and atom at the Fermi level.", "The resistivity times λ is 16.0 × 10⁻¹⁶ Ω m² along a, 26.7 along c and 38.4 along b, with a harmonic mean of 23.8."]}, "run_times": {"this_property": ["r²SCAN single point with band energies, 10 runs (12 atoms, 162 k-points): from 12 s (bands at 64 k-points) to 81 s (bands at 941 k-points) on 16 vCPUs (Intel Xeon), summing to 6.8 min.", "BoltzTraP2, band interpolation and Boltzmann transport, 5 runs (12 atoms, 7 bands): from 6 s (64 irreducible k-points) to 31 s (2,352 irreducible k-points) on 4 vCPUs, summing to 59 s.", "Together these used 1.9 vCPU-hours."]}}